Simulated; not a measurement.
{"formula": "CaBeNbN3", "space_group": "P2_1/m", "property": "relaxed structure and formation energy", "method": {"name": "r²SCAN", "program": "dft", "known_error": "On compounds other than oxides and halides in our tests, it missed measured formation enthalpies by 0.06 eV per atom and volumes by 1.6% on average. Its competing phases and elements may have used any of our builds. Put on one zero, their energies agreed within 0.13 meV per atom in nine of ten, but about one magnetic run in fifty ended in another state."}, "notes": ["A learned potential took the relaxation's first steps, and DFT finished it. No distortion of lower symmetry was looked for, except any that an order of spins or orbitals brings, so the crystal may be unstable against one.", "The hull is built from a list of measured and predicted phases of these elements, in the same method. Most of those were relaxed by a learned potential and then loosely by DFT, which in a few left the potential's cell as it was.", "In our tests the cohesive energies of 22 transition metals missed by 0.4 eV per atom on average, and a compound carries its elements' errors in proportion.", "A label such as N1 counts that element's sites, in the structure's order.", "The formation energy is relative to fcc Ca, hcp Be, bcc Nb and N₂ molecules.", "Our list of phases has no other structure of this formula, so none was compared.", "The gap in r²SCAN is typically 20 to 30% too narrow, by our tests."], "values": {"formation_energy_eV_per_atom": -1.261, "energy_above_hull_meV_per_atom": 34, "cohesive_energy_eV_per_atom": 5.71, "band_gap_eV": 1.15, "gap_is_direct": true, "least_direct_gap_eV": 1.15, "density_g_per_cm3": 4.43, "volume_Å3_per_atom": 11.5, "magnetic_order": "none", "dimensions_of_bonding": 3, "is_polar": false, "nearest_neighbours_Å": {"Be–N": 1.69, "Nb–N": 2.05, "Ca–N": 2.44}, "neighbours": {"Ca": "7 N at 2.44 to 2.63 Å [1 more N at 3.31 Å]", "Be": "4 N (1 at 1.69, 1 at 1.70 and 2 at 1.79 Å) [BeN₄ tetrahedron, angles 104 to 121°]", "Nb": "6 N at 2.05 to 2.20 Å, 2 Be at 2.54 Å and 4 Nb (2 at 3.11 and 2 at 3.20 Å) [NbN₆ octahedron, angles 84 to 103°]", "N1": "1 Be at 1.69 Å, 2 Nb at 2.10 Å and 3 Ca (1 at 2.44 and 2 at 2.60 Å)", "N2": "3 Nb (2 at 2.11 and 1 at 2.20 Å) and 2 Ca at 2.46 Å", "N3": "3 Be (1 at 1.70 and 2 at 1.79 Å), 1 Nb at 2.05 Å and 2 Ca at 2.63 Å"}, "shortest_distances_of_other_pairs_Å": {"Be–Be": 2.15, "Ca–Be": 2.85, "Ca–Ca": 3.11, "Ca–Nb": 3.31}, "lowest_mixture_of_other_formulas": [{"formula": "CaNb2N4", "space_group": "Cmcm", "share_of_atoms": 0.389, "formation_energy_eV_per_atom": -1.25, "structure_is_by_analogy": true}, {"formula": "Ca2NbN3", "space_group": "Cmc2_1", "share_of_atoms": 0.333, "formation_energy_eV_per_atom": -1.413, "structure_is_from": "our own calculations"}, {"formula": "Be3N2", "space_group": "Ia-3", "share_of_atoms": 0.278, "formation_energy_eV_per_atom": -1.219, "structure_is_from": "the Materials Project"}], "energy_above_that_mixture_meV_per_atom": 34}, "structure": {"cell": {"a": 6.725, "b": 3.108, "c": 6.826, "beta": 104.74}, "sites": [["Ca", "2e", 0.1897, 0.25, 0.2222], ["Be", "2e", 0.0789, 0.25, 0.5985], ["Nb", "2e", 0.6662, 0.25, 0.1716], ["N", "2e", 0.1309, 0.25, 0.8542], ["N", "2e", 0.5486, 0.25, 0.8403], ["N", "2e", 0.8259, 0.25, 0.4706]], "relaxed_in": "r²SCAN", "before_relaxation": {"source": "a calculated one from the Alexandria database", "space_group": "P2_1/m", "cell": {"a": 6.773, "b": 3.129, "c": 6.882, "beta": 104.74}, "sites": [["Ca", "2e", 0.1884, 0.25, 0.2199], ["Be", "2e", 0.0791, 0.25, 0.5991], ["Nb", "2e", 0.6655, 0.25, 0.1728], ["N", "2e", 0.1287, 0.25, 0.8542], ["N", "2e", 0.55, 0.25, 0.8384], ["N", "2e", 0.8263, 0.25, 0.4716]]}}, "notes_on_the_results": {"notes": ["Through its 7 N, Ca shares faces with 2 Ca, edges with 2 Ca, 3 Be and 4 Nb, and corners with 3 Be and 6 Nb. Through its 4 N, Be shares edges with 3 Ca, 2 Be and 2 Nb, and corners with 3 Ca, 2 Be (Be–N–Be 121°) and 1 Nb. Through its 6 N, Nb shares edges with 4 Ca, 2 Be and 4 Nb, and corners with 6 Ca and 1 Be.", "No moments survive from a start with parallel spins.", "The band gap is direct, at Γ. The valence bands are as high at the zone-boundary point k = (0, 0, 0.5), to within 0.01 eV. Here k is in the reciprocal axes of the conventional cell."]}, "run_times": {"relaxation_and_ground_state": ["The learned potential PET-MAD, first guess at the structure, which DFT may not use (12 atoms): 13 s on 4 vCPUs (Intel Xeon).", "r²SCAN single point, 2 runs (12 atoms): 10 s (294 k-points) and 12 s (72 k-points, spin-polarised) on 4 vCPUs.", "r²SCAN relaxation (12 atoms, 72 k-points, 7 steps): 12 s on 4 vCPUs (Intel Xeon).", "r²SCAN single point with band energies (12 atoms, 72 k-points, bands at 141 k-points): 6 s on 16 vCPUs (AMD EPYC).", "r²SCAN single point with band energies (12 atoms, 72 k-points, bands at 23 k-points): 8 s on 4 vCPUs (Intel Xeon).", "Together these used 5.3 vCPU-minutes."]}}